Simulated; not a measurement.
{"formula": "C8H8CdN6S2", "space_group": "P2_1/c", "property": "refractive index and optical absorption", "method": {"name": "r²SCAN+rVV10 by independent particles, moved to HSE06's gap, without excitons, local fields, phonons or spin–orbit coupling", "program": "dft", "known_error": "In our tests on 54 crystals with direct gaps over 1.2 eV, it missed the refractive index measured below the gap by 3% on average, while Abbe numbers were about a quarter too high, and absorption near the edge was often only half the measured."}, "notes": ["Local fields would lower the index and the absorption most for light polarised perpendicular to its chains.", "Coordinates of k are in the reciprocal axes of the conventional cell.", "The remaining notes are on the crystal's structure and ground state.", "The gap in r²SCAN+rVV10 is typically 20 to 30% too narrow, by our tests."], "values": {"refractive_index_at_long_wavelengths": 1.81, "electronic_permittivity": 3.29, "refractive_index_at_589_nm": 1.86, "refractive_index_at_589_nm_by_polarisation": {"at 27° from c": 1.7, "at 45° from a": 1.82, "along b": 2.02}, "birefringence_at_long_wavelengths": 0.29, "birefringence_at_589_nm": 0.319, "abbe_number": 29, "onset_of_direct_absorption_at_1_per_μm_eV": 5.59, "onset_above_band_gap_eV": 0.19, "onset_of_direct_absorption_at_10_per_μm_eV": 5.7, "direct_absorption_at_589_nm_per_μm": 0, "efficiency_of_an_ideal_solar_cell_0.5_μm_thick_by_direct_absorption_percent": 0.0}, "structure": {"cell": {"a": 7.689, "b": 5.641, "c": 14.198, "beta": 107.77}, "sites": [["Cd", "2a", 0, 0, 0], ["C", "4e", 0.0833, -0.0015, 0.3972], ["C", "4e", 0.3555, 0.6881, 0.134], ["C", "4e", 0.4365, 0.0322, 0.0945], ["C", "4e", 0.4585, 0.199, 0.3282], ["N", "4e", 0.1196, 0.1746, 0.4429], ["N", "4e", 0.2915, 0.6031, 0.5857], ["N", "4e", 0.4108, 0.082, 0.854], ["H", "4e", 0.2647, 0.5455, 0.1378], ["H", "4e", 0.2821, 0.0166, 0.8393], ["H", "4e", 0.3583, 0.0744, 0.2863], ["H", "4e", 0.4342, 0.2085, 0.0647], ["S", "4e", 0.0294, 0.7448, 0.8323]], "relaxed_in": "r²SCAN+rVV10", "starting_structure": "a measured one from the Crystallography Open Database"}, "ground_state": {"method": "r²SCAN+rVV10", "program": "dft", "energy_above_hull_meV_per_atom": 196, "magnetic_order": "none"}, "notes_on_the_results": {"notes": ["Every transition is moved up by 0.83 eV, which makes the least direct gap 5.42 eV, as in HSE06. That is also its band gap, to within 0.02 eV.", "The transition across r²SCAN+rVV10's least direct gap, at the zone-boundary point k = (0.5, 0, 0), is forbidden or nearly so: its Kane energy 2|p|²/m is under 0.01 eV. The first transition at that point whose mean Kane energy is 1 eV or more lies 0.67 eV higher.", "Some polarisation reaches 1 per μm at 5.57 eV, and at 5.69 eV all of them do, a spread of 0.12 eV. The first polarisation lies along b and the last nearly perpendicular to the bc plane, 90° apart.", "Up to 12 eV, the mean ε₂, smoothed, has peaks of 6.9 at 6.2 eV, 4.0 at 7.7 eV and 2.2 at 8.8 eV.", "The onsets share the error of HSE06's gap. In our tests on crystals other than halides to which it gave 4 to 6 eV, HSE06 missed 14 measured band gaps by 0.4 eV on average, nearly always too narrow, and 28 edges of absorption by as much, either way.", "The remaining notes are on the crystal's structure and ground state.", "Its volume ends 6% smaller than in the measured structure from which it began. The calculation leaves out thermal and zero-point expansion."]}, "run_times": {"this_property": ["HSE06 single point with band energies (50 atoms, 12 k-points, bands at 6 k-points): 39 s on 16 vCPUs (AMD EPYC).", "r²SCAN+rVV10 single point with independent-particle optics, 2 runs (50 atoms, 36 k-points): 28 s (1 k-point for the optics, 87 empty bands) and 9.5 min (133 empty bands) on 16 vCPUs (AMD EPYC).", "Together these used 2.8 vCPU-hours."]}}